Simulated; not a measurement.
{"formula": "CoPd2", "space_group": "I4/mmm", "property": "optical response and colour of a metal", "method": {"name": "r²SCAN", "program": "dft", "known_error": "In our tests on 21 metals, its reflectance near 633 nm missed the measured one by 4 percentage points in the median, but by 19 to 28 in copper, TiN and AuAl₂, and in an earlier test by 38 in VN."}, "notes": ["The spectrum is that of independent particles, without local fields or spin–orbit coupling. The free electrons' damping isn't calculated, but taken as 0.1 eV. The transitions between bands are smeared by 0.1 eV, and their lifetimes, which would smooth peaks and dips, are left out.", "A reflectance is a flat surface's at normal incidence, and the colour is that of its mirror reflection in daylight. They and ε are means over polarisations. The film is free-standing and has that mean ε, and the sunlight is AM1.5G. The sphere is far smaller than the wavelength, and a value for a range is a mean over photon energy.", "These are the figures of the magnetic order that is given, and can change much with that order. The plasma energy and colour can be far off if the moments are false.", "The lowest plasmon is taken as the first energy at which ε₁ rises through zero with an ε₂ under 2, or under 5 if that zero is sharp. The strongest peak of energy loss can lie far higher. Over 8 eV ε₁ often grazes zero, so the plasmon can be many eV wide, and another zero could have counted. Its energy hasn't been tested against measurement.", "The remaining notes are on the crystal's structure and ground state.", "r²SCAN can give a metal moments that are too large, or that the real one lacks, and can choose the wrong order."], "structure": {"cell": {"a": 2.705, "c": 11.303}, "sites": [["Co", "2a", 0, 0, 0], ["Pd", "4e", 0, 0, 0.3421]], "relaxed_in": "r²SCAN", "starting_structure": "a calculated one from the Alexandria database"}, "values": {"unscreened_plasma_energy_of_free_electrons_eV": 6.53, "least_unscreened_plasma_energy_over_polarisations_eV": 5.8, "polarisation_of_plasmon_and_onset": "across c", "lowest_plasmon_eV": 8.24, "interband_onset_eV": null, "reflectance_percent": {"450 nm": 62, "550 nm": 67, "633 nm": 68, "650 nm": 69}, "permittivity_at_633_nm": {"ε1": -13, "ε2": 22}, "interband_ε2": {"0.5 eV": 71, "0.75 eV": 42, "1 eV": 33, "1.25 eV": 32, "1.5 eV": 32, "2 eV": 21, "3 eV": 11, "5 eV": 4.9}, "plasmonic_quality_−ε1/ε2_at_633_nm": 0.58, "colour_CIELAB": {"L*": 85, "a*": 0, "b*": 3, "C*": 3}, "sunlight_absorbed_by_an_opaque_piece_percent": 29, "daylight_through_a_10_nm_film_percent": 20, "width_of_hyperbolic_range_eV": 0.0, "absorption_of_a_small_sphere_in_water_um2_per_um3": {"400 to 700 nm": 15, "700 to 1350 nm": 3.6}, "mean_interband_ε2_from_800_to_2500_nm": 39}, "ground_state": {"method": "r²SCAN", "program": "dft", "energy_above_hull_meV_per_atom": 0, "magnetic_order": "ferromagnetic"}, "notes_on_the_results": {"notes": ["The free electrons' plasma energy is 6.53 eV (6.9 across c and 5.8 along c). The plasmon is given for light polarised across c, where the crystal conducts best. With the transitions between bands, the lowest plasmon lies at 8.24 eV, where that polarisation's ε₁ rises through zero and ε₂, with the free electrons' part, is 2.0.", "For light polarised across c, the ε₂ of the transitions between bands is already over 1 at 0.3 eV, the lowest energy that is looked at, so no onset is given. A clear window, in which it stays under 1 just above the plasmon, is looked for only where the plasmon lies under 5 eV.", "At 633 nm, depending on the polarisation, it reflects 69% across c and 66% along c, a contrast of 3 points.", "The absorption of a small sphere of it in water has no strong, clear peak between 0.5 and 5 eV, but rises to 106 μm² per μm³ by 5 eV. The sphere's plasmon needs ε₁ near −3.5 and a small ε₂."]}, "run_times": {"this_property": ["r²SCAN single point with independent-particle optics (3 atoms, 5,400 k-points, 29 empty bands, spin-polarised): 15 min on 4 vCPUs (AMD EPYC)."]}}